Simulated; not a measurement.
{"series": "on hydroxylated monoclinic ZrO₂(-111), with 4.5 bridging OH per nm²: first a precursor of Zr binds at O–H and loses NMe₂ as HNMe₂; then the grafted group loses NMe₂ as HNMe₂ to another O–H; and in this step the grafted group loses NMe₂ as HNMe₂ to another O–H", "what_changes": "the rest of the precursor", "about": "These values are gathered from the members' own records, and the series may have further members that aren't given here. A pair of members is compared in the methods that have both. The methods disagree on it if two put it in opposite orders, each by more than any stated margin, and it's otherwise too close to tell if one is within that margin. Signs are counted likewise. A percentage is null where the mean size is within the margin. Agreement between methods doesn't show that they're right.", "quantities": [{"quantity": "the barrier from the lowest earlier minimum on the surface to the saddle, in eV", "methods_and_checks": ["Plane-wave PAW DFT on slabs in the DFT code, with no zero-point terms. A learned potential proposed the structures, r²SCAN+rVV10 converged them, and any other method is a single point on those. This sort of step missed our check against measurements. Against 4 measured apparent activation energies, of silanes with silica's OH and of water with Al–CH₃, with zero-point terms added, r²SCAN+rVV10 was off by 0.27 eV on average (31% of their mean size), and too low in 2. On the same structures the error was 0.26 eV (30%) in HSE06-D3(BJ), 0.28 eV (33%) in rev-vdW-DF2, 0.48 eV (56%) in RPBE. Of 5 differences over 0.3 eV between those cases, r²SCAN+rVV10 had the right sign in 3, and was off by 0.45 eV (55%) on average. One reference was measured in supercritical CO₂, and one is our slope through two measured rates. No barrier of a metal precursor, or on a nitride, was checked. As a rough test of energies, one molecule's ligand exchanges in r²SCAN+rVV10 released this share of a whole cycle's measured heat, which includes the film's condensation: 72% for Al₂O₃. RPBE has no dispersion term, so can put a state that dispersion binds, as it does a large adsorbed molecule, far too high. The methods' agreement is therefore also counted without it."], "members": [{"member": "Zr(NMe₂)₄", "note": "Its own record lists a doubt. Its largest rise ends at a product far above its lowest.", "r²SCAN+rVV10": 0.72, "HSE06-D3(BJ)": 0.69, "rev-vdW-DF2": 0.66, "RPBE": 0.77, "ωB97M-V": 0.88}, {"member": "ZrCp(NMe₂)₃", "r²SCAN+rVV10": 1.09, "HSE06-D3(BJ)": 1.12, "rev-vdW-DF2": 1.03, "RPBE": 1.01, "ωB97M-V": 1.27}], "agreement": {"margin": 0.03, "all methods but RPBE": {"on_each_member's_sign": {"agree": 2, "disagree": 0}, "on_each_pair's_order": {"agree": 1, "disagree": 0}}, "all methods": {"on_each_member's_sign": {"agree": 2, "disagree": 0}, "on_each_pair's_order": {"agree": 1, "disagree": 0}}, "HSE06-D3(BJ) against r²SCAN+rVV10": {"on_each_member's_sign": {"agree": 2, "disagree": 0}, "on_each_pair's_order": {"agree": 1, "disagree": 0}, "mean_difference": 0.0, "mean_absolute_difference_as_percent_of_the_mean_size": 3.3, "mean_absolute_difference_in_changes_between_members_as_percent_of_their_mean_size": 16.2}, "rev-vdW-DF2 against r²SCAN+rVV10": {"on_each_member's_sign": {"agree": 2, "disagree": 0}, "on_each_pair's_order": {"agree": 1, "disagree": 0}, "mean_difference": -0.06, "mean_absolute_difference_as_percent_of_the_mean_size": 6.6, "mean_absolute_difference_in_changes_between_members_as_percent_of_their_mean_size": 0.0}, "ωB97M-V against r²SCAN+rVV10": {"on_each_member's_sign": {"agree": 2, "disagree": 0}, "on_each_pair's_order": {"agree": 1, "disagree": 0}, "mean_difference": 0.17, "mean_absolute_difference_as_percent_of_the_mean_size": 18.8, "mean_absolute_difference_in_changes_between_members_as_percent_of_their_mean_size": 5.4}, "RPBE against r²SCAN+rVV10": {"on_each_member's_sign": {"agree": 2, "disagree": 0}, "on_each_pair's_order": {"agree": 1, "disagree": 0}, "mean_difference": -0.015, "mean_absolute_difference_as_percent_of_the_mean_size": 7.2, "mean_absolute_difference_in_changes_between_members_as_percent_of_their_mean_size": 35.1}}}, {"quantity": "the largest rise on the whole way from the reactants to the products, any desorption included, in eV", "methods_and_checks": ["Plane-wave PAW DFT on slabs in the DFT code, with no zero-point terms. A learned potential proposed the structures, r²SCAN+rVV10 converged them, and any other method is a single point on those. This sort of step missed our check against measurements. Against 4 measured apparent activation energies, of silanes with silica's OH and of water with Al–CH₃, with zero-point terms added, r²SCAN+rVV10 was off by 0.27 eV on average (31% of their mean size), and too low in 2. On the same structures the error was 0.26 eV (30%) in HSE06-D3(BJ), 0.28 eV (33%) in rev-vdW-DF2, 0.48 eV (56%) in RPBE. Of 5 differences over 0.3 eV between those cases, r²SCAN+rVV10 had the right sign in 3, and was off by 0.45 eV (55%) on average. One reference was measured in supercritical CO₂, and one is our slope through two measured rates. No barrier of a metal precursor, or on a nitride, was checked. As a rough test of energies, one molecule's ligand exchanges in r²SCAN+rVV10 released this share of a whole cycle's measured heat, which includes the film's condensation: 72% for Al₂O₃. RPBE has no dispersion term, so can put a state that dispersion binds, as it does a large adsorbed molecule, far too high. The methods' agreement is therefore also counted without it."], "members": [{"member": "Zr(NMe₂)₄", "note": "Its own record lists a doubt. Its largest rise ends at a product far above its lowest.", "r²SCAN+rVV10": 1.79, "HSE06-D3(BJ)": 1.8, "rev-vdW-DF2": 1.63, "RPBE": 1.09, "ωB97M-V": 1.9}, {"member": "ZrCp(NMe₂)₃", "r²SCAN+rVV10": 1.47, "HSE06-D3(BJ)": 1.45, "rev-vdW-DF2": 1.23, "RPBE": 1.01, "ωB97M-V": 1.62}], "agreement": {"margin": 0.03, "all methods but RPBE": {"on_each_member's_sign": {"agree": 2, "disagree": 0}, "on_each_pair's_order": {"agree": 1, "disagree": 0}}, "all methods": {"on_each_member's_sign": {"agree": 2, "disagree": 0}, "on_each_pair's_order": {"agree": 1, "disagree": 0}}, "HSE06-D3(BJ) against r²SCAN+rVV10": {"on_each_member's_sign": {"agree": 2, "disagree": 0}, "on_each_pair's_order": {"agree": 1, "disagree": 0}, "mean_difference": -0.005, "mean_absolute_difference_as_percent_of_the_mean_size": 0.9, "mean_absolute_difference_in_changes_between_members_as_percent_of_their_mean_size": 9.4}, "rev-vdW-DF2 against r²SCAN+rVV10": {"on_each_member's_sign": {"agree": 2, "disagree": 0}, "on_each_pair's_order": {"agree": 1, "disagree": 0}, "mean_difference": -0.2, "mean_absolute_difference_as_percent_of_the_mean_size": 12.3, "mean_absolute_difference_in_changes_between_members_as_percent_of_their_mean_size": 25.0}, "ωB97M-V against r²SCAN+rVV10": {"on_each_member's_sign": {"agree": 2, "disagree": 0}, "on_each_pair's_order": {"agree": 1, "disagree": 0}, "mean_difference": 0.13, "mean_absolute_difference_as_percent_of_the_mean_size": 8.0, "mean_absolute_difference_in_changes_between_members_as_percent_of_their_mean_size": 12.5}, "RPBE against r²SCAN+rVV10": {"on_each_member's_sign": {"agree": 2, "disagree": 0}, "on_each_pair's_order": {"agree": 1, "disagree": 0}, "mean_difference": -0.58, "mean_absolute_difference_as_percent_of_the_mean_size": 35.6, "mean_absolute_difference_in_changes_between_members_as_percent_of_their_mean_size": 75.0}}}, {"quantity": "the reaction energy, in eV", "methods_and_checks": ["Plane-wave PAW DFT on slabs in the DFT code, with no zero-point terms. A learned potential proposed the structures, r²SCAN+rVV10 converged them, and any other method is a single point on those. This sort of step missed our check against measurements. Against 4 measured apparent activation energies, of silanes with silica's OH and of water with Al–CH₃, with zero-point terms added, r²SCAN+rVV10 was off by 0.27 eV on average (31% of their mean size), and too low in 2. On the same structures the error was 0.26 eV (30%) in HSE06-D3(BJ), 0.28 eV (33%) in rev-vdW-DF2, 0.48 eV (56%) in RPBE. Of 5 differences over 0.3 eV between those cases, r²SCAN+rVV10 had the right sign in 3, and was off by 0.45 eV (55%) on average. One reference was measured in supercritical CO₂, and one is our slope through two measured rates. No barrier of a metal precursor, or on a nitride, was checked. As a rough test of energies, one molecule's ligand exchanges in r²SCAN+rVV10 released this share of a whole cycle's measured heat, which includes the film's condensation: 72% for Al₂O₃. RPBE has no dispersion term, so can put a state that dispersion binds, as it does a large adsorbed molecule, far too high. The methods' agreement is therefore also counted without it."], "members": [{"member": "Zr(NMe₂)₄", "note": "Its own record lists a doubt. Its largest rise ends at a product far above its lowest.", "r²SCAN+rVV10": 1.03, "HSE06-D3(BJ)": 1.07, "rev-vdW-DF2": 0.85, "RPBE": -0.2, "ωB97M-V": 1.11}, {"member": "ZrCp(NMe₂)₃", "r²SCAN+rVV10": 1.47, "HSE06-D3(BJ)": 1.45, "rev-vdW-DF2": 1.23, "RPBE": -0.2, "ωB97M-V": 1.62}], "agreement": {"margin": 0.03, "all methods but RPBE": {"on_each_member's_sign": {"agree": 2, "disagree": 0}, "on_each_pair's_order": {"agree": 1, "disagree": 0}}, "all methods": {"on_each_member's_sign": {"agree": 0, "disagree": 2}, "on_each_pair's_order": {"agree": 0, "disagree": 0, "too_close_to_tell": 1}}, "HSE06-D3(BJ) against r²SCAN+rVV10": {"on_each_member's_sign": {"agree": 2, "disagree": 0}, "on_each_pair's_order": {"agree": 1, "disagree": 0}, "mean_difference": 0.01, "mean_absolute_difference_as_percent_of_the_mean_size": 2.4, "mean_absolute_difference_in_changes_between_members_as_percent_of_their_mean_size": 13.6}, "rev-vdW-DF2 against r²SCAN+rVV10": {"on_each_member's_sign": {"agree": 2, "disagree": 0}, "on_each_pair's_order": {"agree": 1, "disagree": 0}, "mean_difference": -0.21, "mean_absolute_difference_as_percent_of_the_mean_size": 16.8, "mean_absolute_difference_in_changes_between_members_as_percent_of_their_mean_size": 13.6}, "ωB97M-V against r²SCAN+rVV10": {"on_each_member's_sign": {"agree": 2, "disagree": 0}, "on_each_pair's_order": {"agree": 1, "disagree": 0}, "mean_difference": 0.115, "mean_absolute_difference_as_percent_of_the_mean_size": 9.2, "mean_absolute_difference_in_changes_between_members_as_percent_of_their_mean_size": 15.9}, "RPBE against r²SCAN+rVV10": {"on_each_member's_sign": {"agree": 0, "disagree": 2}, "on_each_pair's_order": {"agree": 0, "disagree": 0, "too_close_to_tell": 1}, "mean_difference": -1.45, "mean_absolute_difference_as_percent_of_the_mean_size": 116.0, "mean_absolute_difference_in_changes_between_members_as_percent_of_their_mean_size": 100.0}}}]}